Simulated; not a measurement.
{"formula": "Ce2Pd9Sb3", "space_group": "Cmcm", "property": "plasma frequency and Fermi velocity", "method": {"name": "r²SCAN", "program": "The DFT code and BoltzTraP2 26.3.1", "known_error": "In our tests on 28 metals, its plasma frequencies missed the measured ones by 13% in the median and were mostly too high, most of all in the magnets Fe and FeSn, at 1.7 and 2.6 times the measured."}, "notes": ["BoltzTraP2 interpolated the bands from 1540 irreducible k-points. The sums over the Fermi surface are at 300 K, without spin–orbit coupling. The plasma frequency is Drude's, unscreened. All electrons are taken to have one mean free path λ, which isn't calculated. Correlations that make electrons heavier are left out.", "These are the figures of the magnetic order that is given, and can change much with that order.", "Where Ce's 4f states lie at the Fermi level, their correlation can make the real velocity and plasma frequency far lower.", "The remaining notes are on the crystal's structure and ground state.", "r²SCAN leaves the 4f electron of trivalent Ce at the Fermi level, which can make an insulator a metal. A partly filled 4f shell has several states in r²SCAN, and a calculation can end in one that is up to 0.1 eV per atom above the lowest.", "r²SCAN can give a metal moments that are too large, or that the real one lacks, and can choose the wrong order."], "caution": "The crystal's structure or ground state is in some doubt; see the notes after the results.", "values": {"plasma_frequency_eV": 2.55, "rms_fermi_velocity_1e5_m_per_s": 3.05, "resistivity_times_mean_free_path_1e-16_ohm_m2": 24.7, "lowest_plasma_frequency_eV": 2.37, "highest_plasma_frequency_eV": 2.77, "resistivity_times_mean_free_path_along_best_axis_1e-16_ohm_m2": 22.5, "resistivity_times_mean_free_path_along_worst_axis_1e-16_ohm_m2": 26.7, "spin_polarisation_of_current_percent": 0}, "structure": {"cell": {"a": 13.893, "b": 8.086, "c": 9.356}, "sites": [["Ce", "8g", 0.1548, 0.1729, 0.25], ["Pd", "4c", 0, 0.8526, 0.25], ["Pd", "8f", 0, 0.3326, 0.0291], ["Pd", "8g", 0.0974, 0.5393, 0.25], ["Pd", "16h", 0.1709, 0.1729, 0.5865], ["Sb", "4a", 0, 0, 0], ["Sb", "8e", 0.3222, 0, 0]], "relaxed_in": "r²SCAN", "starting_structure": "a measured one from the Crystallography Open Database"}, "ground_state": {"method": "r²SCAN", "program": "dft", "energy_above_hull_meV_per_atom": 0, "magnetic_order": "ferrimagnetic", "kind_of_order_is_decided_in_this_method": false}, "notes_on_the_results": {"notes": ["The plasma frequency is 2.77 eV along b, 2.49 along c and 2.37 along a, with a root mean square of 2.55.", "The resistivity times λ is 22.5 × 10⁻¹⁶ Ω m² along b, 25.3 along c and 26.7 along a, with a harmonic mean of 24.7.", "The mean plasma frequency is 1.80 eV for the spin of the positive moments and 1.80 eV for the spin of the negative moments, which add in squares. In these sums the two spins have 0.25 and 0.25 states per eV and atom, with root-mean-square velocities of 3.05 and 3.05 × 10⁵ m/s. With one relaxation time, the current's spin polarisation is 0%.", "The remaining notes are on the crystal's structure and ground state.", "The magnetic order is undecided, since the lowest states are too close to rank with confidence. Its opposed Ce moments are equal, as in an antiferromagnet, and it counts as ferrimagnetic only because the cell that was calculated lacks the symmetry that relates their sites in the structure that is given.", "A distortion to a lower symmetry shifts atoms by up to 0.01 Å, which is averaged out in the structure that is given."]}, "run_times": {"this_property": ["r²SCAN single point with band energies, 18 runs (28 atoms, 180 k-points, spin-polarised): from 7.3 min (bands at 220 k-points) to 24 min (bands at 200 k-points) on 16 vCPUs, summing to 4.5 h.", "BoltzTraP2, band interpolation and Boltzmann transport, 4 runs (28 atoms, 24 bands): from 4 s (85 irreducible k-points) to 16 s (1,540 irreducible k-points) on 4 vCPUs (AMD EPYC), summing to 31 s.", "Together these used 72 vCPU-hours."]}}